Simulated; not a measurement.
{"formula": "C12H8AgF6N6P", "space_group": "P-1", "property": "Bader charges", "method": {"name": "r²SCAN+rVV10, with Bader's analysis of the density", "program": "our DFT code", "known_error": "In our tests on over 100 crystals, our DFT code's and VASP's mean charges of an element differed by 0.01 e in the median, and by about 0.3 e at most, in perchlorates, where our DFT code's match a calculation with all the electrons."}, "notes": ["Sites are numbered by element in the order of the structure's list, and are given only where an element's atoms differ by 0.05 e or more.", "A Bader charge is not an oxidation state: in a salt it's usually smaller, and in an alloy it also counts how the atoms share the space.", "Our own script averages the atoms' charges, and gives any maximum of the density on a bond between two like atoms of a non-metal or metalloid to those atoms.", "The remaining notes are on the crystal's structure and ground state.", "r²SCAN+rVV10 puts Cu's and Ag's filled d levels too high, so such a compound's gap is typically 0.6 to 1.1 eV too narrow, and can close."], "structure": {"cell": {"a": 7.39, "b": 7.347, "c": 7.712, "alpha": 64.16, "beta": 75.63, "gamma": 85.45}, "sites": [["Ag", "1a", 0, 0, 0], ["C", "2i", 0.1434, 0.6202, 0.9255], ["C", "2i", 0.3077, 0.7584, 0.8454], ["C", "2i", 0.3695, 0.1552, 0.313], ["C", "2i", 0.396, 0.9768, 0.291], ["C", "2i", 0.4271, 0.0614, 0.7988], ["C", "2i", 0.4801, 0.7094, 0.7564], ["P", "1g", 0, 0.5, 0.5], ["N", "2i", 0.0263, 0.3007, 0.0509], ["N", "2i", 0.1734, 0.4246, 0.9731], ["N", "2i", 0.282, 0.9321, 0.8656], ["H", "2i", 0.2338, 0.1891, 0.3831], ["H", "2i", 0.2823, 0.8682, 0.3414], ["H", "2i", 0.3994, 0.1984, 0.8201], ["H", "2i", 0.5048, 0.4313, 0.2582], ["F", "2i", 0.0448, 0.6635, 0.5733], ["F", "2i", 0.1433, 0.3469, 0.6173], ["F", "2i", 0.1695, 0.5977, 0.304]], "relaxed_in": "r²SCAN+rVV10", "starting_structure": "a measured one from the Crystallography Open Database"}, "values": {"mean_charges_e": {"Ag": 0.73, "C": 0.36, "P": 4.0, "N": -0.84, "H": 0.11, "F": -0.83}, "charges_of_unlike_sites_e": {"C1": 1.11, "C2": 0.55, "C3": 0.0, "C4": -0.02, "C5": 0.55, "C6": 0.0, "N1": -0.62, "N2": -0.61, "N3": -1.29}, "mean_basin_volumes_Å3": {"Ag": 21.1, "C": 9.7, "P": 2.1, "N": 12.9, "H": 6.1, "F": 14.1}}, "ground_state": {"method": "r²SCAN+rVV10", "program": "our DFT code", "energy_above_hull_meV_per_atom": 275, "magnetic_order": "none"}, "notes_on_the_results": {"notes": ["The basins leave out 4% of the cell, where the density is under 0.001 electrons per bohr³."]}, "run_times": {"this_property": ["Our DFT code, r²SCAN+rVV10 single point with Bader charges (34 atoms, 120 k-points): 29 s on 16 vCPUs (AMD EPYC)."]}}